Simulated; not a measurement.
{"formula": "Ni4BP", "space_group": "C2/c", "property": "electric field gradients and quadrupole couplings", "method": {"name": "r²SCAN", "program": "our DFT code", "known_error": "In our tests on 74 crystals, 83 quadrupole couplings of various elements lay typically 10% from the measured ones, and within 25% four times in five, though small ones can be far off."}, "notes": ["The gradients are for atoms at rest. Vzz is the tensor's principal value of largest size. A coupling is the size of eQVzz/h, for the isotope's tabulated quadrupole moment Q (Stone, IAEA, INDC(NDS)-0833, 2021). A site's number counts its element's sites in the structure's order."], "caution": "Some of these results are doubtful; see the notes after them.", "structure": {"cell": {"a": 6.43, "b": 9.602, "c": 4.173, "beta": 113.86}, "sites": [["Ni", "8f", 0.1188, 0.1741, 0.0777], ["Ni", "8f", 0.2057, 0.4304, 0.3133], ["B", "4e", 0, 0.0001, 0.25], ["P", "4e", 0, 0.6352, 0.25]], "relaxed_in": "r²SCAN", "starting_structure": "a calculated one from the Alexandria database"}, "values": {"sites": {"Ni1": {"Vzz_1e21_V_per_m2": -3.4, "asymmetry": 0.41, "isotope": "61Ni", "quadrupole_coupling_size_MHz": 13.3, "highest_NQR_line_MHz": 6.84}, "Ni2": {"Vzz_1e21_V_per_m2": -1.5, "asymmetry": 0.52, "isotope": "61Ni", "quadrupole_coupling_size_MHz": 5.89, "highest_NQR_line_MHz": 3.07}, "B": {"Vzz_1e21_V_per_m2": 0.82, "asymmetry": 0.29, "Vzz_axis": "along c (towards a neighbouring B)", "isotope": "11B", "quadrupole_coupling_size_MHz": 0.805, "highest_NQR_line_MHz": 0.408}, "P": {"Vzz_1e21_V_per_m2": 3.86, "asymmetry": 0.44}}}, "ground_state": {"method": "r²SCAN", "program": "our DFT code", "energy_above_hull_meV_per_atom": 72, "magnetic_order": "none"}, "notes_on_the_results": {"notes": ["By Löwdin's projections, B's p orbital along the axis of Vzz holds 0.81 electrons, and the two across it 1.03 each on average. These counts move charge from anions to cations, so they compare only between sites with like neighbours, and to about 0.03 electron. In our tests such counts followed large changes of a gradient, but not always those of about 10%.", "The gradient at Ni1 and Ni2 is less sure than the known error says. In our repeats of gradients over 0.3 × 10²¹ V/m² that passed our other checks, our DFT code's and VASP's sizes differed by over a quarter at 17 of 48 sites of Ni and 12 of 44 of Ir, against 4% of all others.", "At Ni1, Ni2 and P, a coarser mesh of k-points may change the gradient by up to a quarter, or by 0.04 × 10²¹ V/m² where it is small.", "The remaining notes are on the crystal's structure and ground state.", "Another structure of this formula, one from Alexandria in space group P4/mmm, lies 14 meV per atom below the crystal."]}, "run_times": {"this_property": ["Our DFT code, r²SCAN single point with electric field gradients, 2 runs (12 atoms): 25 s (1,600 k-points) and 31 s (768 k-points) on 16 vCPUs.", "Our DFT code, r²SCAN single point (12 atoms, 768 k-points): 16 s on 16 vCPUs (AMD EPYC).", "Together these used 19 vCPU-minutes."]}}